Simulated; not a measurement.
{"formula": "YVO4", "space_group": "I4_1/amd", "property": "relaxed structure and ground state", "method": {"name": "vdW-DF2", "program": "VASP 6.6.1", "in_general": "The crystal is relaxed with density functional theory in VASP, a plane-wave PAW code, using vdW-DF2, a nonlocal van der Waals functional, with spin. DFT starts from a learned potential's guess (PET-MAD or PET-OMat) where that lies near the starting structure, and from the starting structure too where the guess goes far. A few collinear magnetic orders are tried wherever a moment survives, and the relaxation keeps the starting symmetry unless such an order lowers it. All this is at 0 K, for perfectly ordered crystals, without zero-point energy, spin–orbit coupling or a Hubbard U. VASP gives the energies, forces and stresses, and our own optimiser moves the atoms and the cell, with the stress corrected for the finite cutoff."}, "structure": {"origin_choice": 2, "cell": {"a": 7.255, "c": 6.441}, "sites": [["Y", "4a", 0, 0.75, 0.125], ["V", "4b", 0, 0.25, 0.375], ["O", "16h", 0, 0.0653, 0.2022]], "relaxed_in": "vdW-DF2", "starting_structure": "a measured one from the Crystallography Open Database", "before_relaxation": {"space_group": "I4_1/amd", "origin_choice": 2, "cell": {"a": 7.118, "c": 6.289}, "sites": [["Y", "4a", 0, 0.75, 0.125], ["V", "4b", 0, 0.25, 0.375], ["O", "16h", 0, 0.0658, 0.2008]]}}, "values": {"volume_Å3_per_atom": 14.12, "density_g_per_cm3": 3.99, "formation_energy_eV_per_atom": -3.4, "band_gap_eV": 2.72, "least_direct_gap_eV": 2.72, "magnetic_order": "none"}, "measured": ["Measured at an unlisted temperature: a = 7.118 Å and c = 6.289 Å (Chakoumakos et al., Journal of Solid State Chemistry, 1994; COD 9009764). The relaxed volume is 6.4% larger. In the measured cell, the relaxed fractional coordinates put every atom within 0.01 Å of its measured place."], "notes_on_the_results": {"notes": ["Relaxed YVO₄: space group I4_1/amd, 12 atoms in the primitive cell, 14.12 Å³ per atom, 3.99 g/cm³", "Neighbours: Y has 8 O (4 at 2.34 and 4 at 2.50 Å) [distorted YO₈ triangular dodecahedron]. V has 4 O at 1.74 Å [VO₄ tetrahedron, angles 101 to 114°]. O has 1 V at 1.74 Å and 2 Y at 2.34 and 2.50 Å. The shortest Y–V distance is 3.22 Å, Y–Y 3.97 Å and V–V 3.97 Å.", "Formation energy: −3.400 eV per atom, from hcp Y (space group P6_3/mmc), bcc V (space group Im-3m) and O₂ molecules.", "Magnetism: no moments survive from a start with parallel spins.", "Band gap (vdW-DF2): 2.72 eV, direct, at Γ."]}, "run_times": {"this_calculation": ["VASP, vdW-DF2 single point, 2 runs (12 atoms): 70 s (3×3×3 k-mesh, spin-polarised, light settings) and 1.8 min (5×5×5 k-mesh) on 16 vCPUs (AMD EPYC).", "The learned potential PET-OMat, finite-difference Hessian to precondition DFT's relaxation (12 atoms): 17 s on 4 vCPUs (Intel Xeon).", "VASP, vdW-DF2 relaxation (12 atoms, 3×3×3 k-mesh, 4 steps): 5.3 min on 16 vCPUs (AMD EPYC).", "VASP, vdW-DF2 single point with band energies (12 atoms, 4×4×4 k-mesh, bands at 64 k-points): 2.5 min on 16 vCPUs (AMD EPYC).", "Together these used 2.9 vCPU-hours."]}}